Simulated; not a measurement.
{"formula": "C6H13Cl2NO2PtS", "space_group": "P-1", "property": "relaxed structure and formation energy", "method": {"name": "r²SCAN+rVV10", "program": "dft", "known_error": "On molecular and organic crystals with hydrogen in our tests, none with a Hubbard U, it put 14 formation energies 0.1 eV per atom below their measured enthalpies, and made volumes 5% too small, on average. Its competing phases and elements may have used any of our builds. Put on one zero, their energies agreed within 0.13 meV per atom in nine of ten, but about one magnetic run in fifty ended in another state."}, "notes": ["The values with spin–orbit coupling rest on a further run, with no atom moved. All the others leave it out.", "The hull is built from a list of measured and predicted phases of these elements, in the same method. Most of those were relaxed by a learned potential and then loosely by DFT, which in a few left the potential's cell as it was.", "In our tests the cohesive energies of 22 transition metals missed by 0.4 eV per atom on average, and a compound carries its elements' errors in proportion.", "The formation energy leaves out zero-point energy, which matters with so much hydrogen, and in our tests those of compounds rich in N–H bonds lay 0.06 to 0.19 eV per atom below their measured enthalpies.", "The cohesive energy is relative to free atoms, and not to free molecules.", "An organic compound can lie far above the hull and still keep, since its bonds change only over high barriers.", "The groups are judged by their atoms' distances, and leave out bonds to metals.", "A label such as H1 counts that element's sites, in the structure's order.", "Our list of phases has no other structure of this formula, so none was compared.", "In a crystal of molecules, the gap in r²SCAN+rVV10 was typically 35 to 45% narrower than by G₀W₀ in our tests."], "structure": {"cell": {"a": 7.82, "b": 8.356, "c": 10.13, "alpha": 106.86, "beta": 103.22, "gamma": 109.97}, "sites": [["N", "2i", 0.0882, 0.2435, 0.3705], ["H", "2i", 0.0189, 0.7246, 0.679], ["H", "2i", -0.0218, 0.2389, 0.5372], ["H", "2i", 0.1908, 0.5541, 0.3094], ["H", "2i", 0.2087, 0.2383, 0.575], ["H", "2i", 0.216, 0.5625, 0.7194], ["H", "2i", 0.203, 0.0769, 0.0982], ["H", "2i", 0.3151, 0.2998, 0.094], ["H", "2i", 0.3542, 0.7688, 0.5995], ["H", "2i", 0.4413, 0.611, 0.3943], ["H", "2i", 0.391, 0.7825, 0.0624], ["H", "2i", 0.461, 0.1797, 0.1355], ["H", "2i", 0.4644, 0.139, 0.7455], ["H", "2i", 0.4725, 0.3379, 0.8822], ["Pt", "2i", -0.0001, 0.0355, 0.7456], ["C", "2i", 0.1217, 0.3016, 0.53], ["C", "2i", 0.2146, 0.508, 0.608], ["C", "2i", 0.2898, 0.6186, 0.5443], ["C", "2i", 0.2949, 0.5403, 0.394], ["C", "2i", 0.3195, 0.1663, 0.0738], ["C", "2i", 0.4774, 0.2041, 0.8599], ["O", "2i", 0.2621, 0.3492, 0.351], ["O", "2i", 0.2777, 0.8732, 0.8555], ["S", "2i", 0.2718, 0.0549, 0.8832], ["Cl", "2i", 0.0918, 0.3471, 0.8777], ["Cl", "2i", 0.2902, 0.9899, 0.4049]], "relaxed_in": "r²SCAN+rVV10", "before_relaxation": {"source": "a measured one from the Crystallography Open Database", "space_group": "P-1", "cell": {"a": 8.177, "b": 8.517, "c": 10.264, "alpha": 105.57, "beta": 104.32, "gamma": 111.16}, "sites": [["N", "2i", 0.0886, 0.2383, 0.3645], ["H", "2i", 0.0087, 0.734, 0.6787], ["H", "2i", 0.011, 0.252, 0.5357], ["H", "2i", 0.1927, 0.5411, 0.3139], ["H", "2i", 0.2098, 0.2595, 0.5674], ["H", "2i", 0.2261, 0.5577, 0.6927], ["H", "2i", 0.2514, 0.0739, 0.1014], ["H", "2i", 0.3024, 0.2627, 0.0904], ["H", "2i", 0.3345, 0.7393, 0.5795], ["H", "2i", 0.4093, 0.607, 0.3847], ["H", "2i", 0.4155, 0.7798, 0.0758], ["H", "2i", 0.4578, 0.1993, 0.1249], ["H", "2i", 0.4613, 0.1546, 0.7603], ["H", "2i", 0.4709, 0.3208, 0.8769], ["Pt", "2i", 0.0041, 0.0374, 0.7485], ["C", "2i", 0.1272, 0.3022, 0.5232], ["C", "2i", 0.2177, 0.5037, 0.5957], ["C", "2i", 0.286, 0.611, 0.531], ["C", "2i", 0.2887, 0.5347, 0.3837], ["C", "2i", 0.3276, 0.1596, 0.0716], ["C", "2i", 0.47, 0.205, 0.858], ["O", "2i", 0.255, 0.3451, 0.342], ["O", "2i", 0.2755, 0.8749, 0.8483], ["S", "2i", 0.2729, 0.055, 0.8807], ["Cl", "2i", 0.1074, 0.3456, 0.8774], ["Cl", "2i", 0.2793, 0.9864, 0.3955]]}}, "values": {"formation_energy_eV_per_atom": -0.266, "energy_above_hull_meV_per_atom": 299, "cohesive_energy_eV_per_atom": 4.07, "band_gap_eV": 3.47, "gap_is_direct": false, "least_direct_gap_eV": 3.55, "density_g_per_cm3": 2.57, "volume_Å3_per_atom": 10.66, "magnetic_order": "none", "formation_energy_with_spin_orbit_eV_per_atom": -0.263, "band_gap_with_spin_orbit_eV": 3.37, "least_direct_gap_with_spin_orbit_eV": 3.41, "covalent_groups_of_non_metals_per_formula_unit": {"C4H7NO": 1, "C2H6OS": 1}, "dimensions_of_bonding": 0, "is_polar": false, "nearest_neighbours_Å": {"N–H": 1.03, "H–C": 1.08, "N–O": 1.44, "O–S": 1.48, "N–Pt": 2.06, "Pt–Cl": 2.31}, "neighbours": {"N": "1 H at 1.03 Å, 1 O at 1.44 Å, 1 C at 1.48 Å (O–N–C 110°) and 1 Pt at 2.06 Å", "H1": "1 N at 1.03 Å, facing 1 O at 2.04 Å (N–H···O 134°)", "H2, H3, H4, H5, H6, H7, H8, H9, H10, H11, H12 and H13": "1 C at 1.08 to 1.10 Å", "Pt": "1 N at 2.06 Å, 1 S at 2.18 Å and 2 Cl at 2.31 and 2.33 Å [PtNSCl₂ square]", "C1": "2 H at 1.09 Å (107° apart), 1 N at 1.48 Å and 1 C at 1.49 Å (N–C–C 111°)", "C2": "1 H at 1.08 Å and 2 C at 1.33 and 1.49 Å (C–C–C 122°)", "C3": "1 H at 1.08 Å and 2 C at 1.33 and 1.49 Å (C–C–C 121°)", "C4": "2 H at 1.09 and 1.10 Å (108° apart), 1 O at 1.44 Å and 1 C at 1.49 Å (O–C–C 112°)", "C5 and C6": "3 H at 1.09 Å and 1 S at 1.77 to 1.78 Å", "O1": "1 N at 1.44 Å and 1 C at 1.44 Å (N–O–C 110°)", "O2": "1 S at 1.48 Å", "S": "1 O at 1.48 Å, 2 C at 1.77 and 1.78 Å and 1 Pt at 2.18 Å", "Cl1 and Cl2": "1 Pt at 2.31 to 2.33 Å"}, "lowest_mixture_of_other_formulas": [{"formula": "NH4Cl", "space_group": "P-43m", "share_of_atoms": 0.231, "formation_energy_eV_per_atom": -0.706, "structure_is_from": "the Materials Project"}, {"formula": "(H3O)Cl·2H2O", "space_group": "Cc", "share_of_atoms": 0.211, "formation_energy_eV_per_atom": -1.036, "structure_is_from": "the Materials Project"}, {"formula": "CH4", "space_group": "I-43m", "share_of_atoms": 0.192, "formation_energy_eV_per_atom": -0.258, "structure_is_from": "the Materials Project"}, {"formula": "C", "share_of_atoms": 0.192}, {"formula": "(H3O)Cl", "space_group": "R3m", "share_of_atoms": 0.096, "formation_energy_eV_per_atom": -0.969, "structure_is_from": "the Materials Project"}, {"formula": "PtS", "space_group": "P4_2/mmc", "share_of_atoms": 0.077, "formation_energy_eV_per_atom": -0.518, "structure_is_from": "the Materials Project"}], "energy_above_that_mixture_meV_per_atom": 299}, "measured": ["Measured at 296 K: a = 8.177 Å, b = 8.517 Å, c = 10.264 Å, α = 105.57°, β = 104.32° and γ = 111.16° (Dyksterhouse et al., Acta Crystallographica C, 2000; COD 2010524). The relaxed volume is 6.5% smaller. In the measured cell, the relaxed fractional coordinates put every atom but H within 0.14 Å of its measured place, and every H within 0.40 Å. A measured place of H is often rough, above all where it was found with X-rays, which hardly see H and put it too near the atom that it is bonded to.", "Measured: volume 11.41 Å³/atom (296 K, diffraction)."], "notes_on_the_results": {"notes": ["DFT reaches this structure both by itself and after a learned potential has taken the relaxation's first steps. No distortion of lower symmetry was looked for, except any that an order of spins or orbitals brings, so the crystal may be unstable against one.", "Its volume ends 7% smaller than in the measured structure from which it began. The calculation leaves out thermal and zero-point expansion.", "The strongest bonds, judged by their lengths, form separate PtC₆O₂NH₁₃SCl₂ groups, and the shortest contact between those is H–O at 2.22 Å. Between atoms other than H it is C–O at 3.00 Å.", "The formation energy is relative to N₂ molecules, H₂ molecules, fcc Pt, graphite, O₂ molecules, orthorhombic S₈ and Cl₂ molecules.", "The relaxed crystal is itself among the listed phases, and the Materials Project or the COD lists a sample in its space group.", "No moments survive from a start with parallel spins.", "The band gap is indirect, from the zone-boundary point k = (0.5, 0, −0.5) to Γ. The least direct gap lies at Γ. Here k is in the reciprocal axes of the conventional cell."]}, "run_times": {"relaxation_and_ground_state": ["The learned potential PET-MAD, first guess at the structure, which DFT may not use (52 atoms): 33 s on 4 vCPUs (AMD EPYC).", "r²SCAN+rVV10 single point, 3 runs (52 atoms, 18 k-points): from 9 s to 18 s (spin-polarised) on 16 vCPUs (AMD EPYC), summing to 40 s.", "r²SCAN+rVV10 relaxation, 3 runs (52 atoms): from 22 s (80 k-points, 2 steps) to 44 s (18 k-points, 15 steps) on 16 vCPUs (AMD EPYC), summing to 93 s.", "r²SCAN+rVV10 single point with band energies, 3 runs (52 atoms, 18 k-points): from 10 s (bands at 15 k-points) to 32 s (bands at 93 k-points) on 16 vCPUs, summing to 53 s.", "r²SCAN+rVV10+SOC single point with band energies (52 atoms, 18 k-points, bands at 15 k-points): 26 s on 16 vCPUs (AMD EPYC).", "Together these used 59 vCPU-minutes."]}}